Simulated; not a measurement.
{"formula": "C2H4AgN5O5", "space_group": "Cc", "property": "Raman spectrum", "method": {"name": "harmonic modes at Γ, from force constants by displacements in r²SCAN+rVV10, and Born charges and Raman tensors by perturbation theory in r²SCAN, with Placzek's formula for a powder's areas at 532 nm and 300 K, off resonance", "program": "The DFT code, with our own scripts for the modes, their symmetries and their areas", "known_error": "In our tests on 40 insulators, half of 110 measured Raman lines were met within 1.4%, and nine in ten within 7%; the line of largest area was the one that is measured strongest in 8 of 10 crystals (whose spectra we took from memory), and no efficiency was set against a measured one."}, "notes": ["Strongest means of largest area. Widths aren't calculated, and a narrow line may stand taller.", "Only a few kinds of bond are examined in naming a mode's motion, so it may also stretch others.", "Stability away from Γ wasn't calculated.", "The remaining notes are on the crystal's structure and ground state.", "r²SCAN+rVV10 puts Cu's and Ag's filled d levels too high, so such a compound's gap is typically 0.6 to 1.1 eV too narrow, and can close."], "caution": "Some of these results are doubtful; see the notes after them.", "structure": {"cell": {"a": 9.92, "b": 12.401, "c": 5.358, "beta": 91.79}, "sites": [["Ag", "4a", -0.0053, 0.0867, -0.0057], ["C", "4a", 0.0799, 0.3245, 0.7015], ["C", "4a", 0.187, 0.3999, 0.3729], ["O", "4a", 0.0647, 0.2827, 0.9048], ["O", "4a", 0.101, 0.106, 0.506], ["O", "4a", 0.2229, 0.0389, 0.0064], ["O", "4a", 0.2763, 0.425, 0.2306], ["O", "4a", 0.3197, 0.1181, 0.5049], ["N", "4a", 0.051, 0.4166, 0.3408], ["N", "4a", 0.203, 0.3495, 0.6004], ["N", "4a", 0.215, 0.0631, 0.5066], ["N", "4a", 0.3277, 0.3315, 0.7167], ["N", "4a", 0.4849, 0.1423, 0.0272], ["H", "4a", 0.0094, 0.4049, 0.1661], ["H", "4a", 0.3234, 0.3582, 0.8969], ["H", "4a", 0.3456, 0.2505, 0.7129], ["H", "4a", 0.3961, 0.1085, 0.0815]], "relaxed_in": "r²SCAN+rVV10", "starting_structure": "a measured one from the Crystallography Open Database"}, "values": {"lines_allowed_by_symmetry": 99, "strongest_line_cm-1": 132, "strongest_line_percent_of_area": 9, "strongest_line_efficiency_1e-9_per_cm_per_sr": 81, "total_efficiency_1e-9_per_cm_per_sr": 900, "lines": [{"frequency_cm-1": 32, "symmetry": "A″", "area_percent_of_strongest": null, "kinetic_energy_and_motion": "Ag 89%"}, {"frequency_cm-1": 37, "symmetry": "A′", "area_percent_of_strongest": null, "kinetic_energy_and_motion": "Ag 76%"}, {"frequency_cm-1": 49, "symmetry": "A′", "area_percent_of_strongest": null, "kinetic_energy_and_motion": "Ag 56%, N 19%, O 16%"}, {"frequency_cm-1": 58, "symmetry": "A″", "area_percent_of_strongest": 5, "kinetic_energy_and_motion": "Ag 64%, O 18%"}, {"frequency_cm-1": 65, "symmetry": "A″", "area_percent_of_strongest": 5, "kinetic_energy_and_motion": "N 34%, O 27%, Ag 24%"}, {"frequency_cm-1": 68, "symmetry": "A″", "area_percent_of_strongest": 23, "kinetic_energy_and_motion": "N 35%, O 30%, Ag 19%; shifts C₂H₄O₂N₄ groups"}, {"frequency_cm-1": 75, "symmetry": "A′", "area_percent_of_strongest": 9, "kinetic_energy_and_motion": "O 56%, N 25%; shifts NO₃ groups"}, {"frequency_cm-1": 95, "symmetry": "A′", "area_percent_of_strongest": 17, "kinetic_energy_and_motion": "O 58%, N 24%"}, {"frequency_cm-1": 97, "symmetry": "A′", "area_percent_of_strongest": 7, "kinetic_energy_and_motion": "O 68%, N 22%"}, {"frequency_cm-1": 107, "symmetry": "A″", "area_percent_of_strongest": 2, "kinetic_energy_and_motion": "O 71%"}, {"frequency_cm-1": 110, "symmetry": "A″", "area_percent_of_strongest": 3, "kinetic_energy_and_motion": "O 58%, N 27%"}, {"frequency_cm-1": 118, "symmetry": "A″", "area_percent_of_strongest": 16, "kinetic_energy_and_motion": "O 64%, N 25%"}, {"frequency_cm-1": 121, "symmetry": "A′", "area_percent_of_strongest": 29, "kinetic_energy_and_motion": "O 54%, N 27%"}, {"frequency_cm-1": 128, "symmetry": "A″", "area_percent_of_strongest": 25, "kinetic_energy_and_motion": "O 57%, N 30%"}, {"frequency_cm-1": 132, "symmetry": "A′", "area_percent_of_strongest": 100, "kinetic_energy_and_motion": "O 70%, N 17%"}, {"frequency_cm-1": 140, "symmetry": "A″", "area_percent_of_strongest": 19, "kinetic_energy_and_motion": "O 56%, N 33%; turns C₂H₄O₂N₄ groups"}, {"frequency_cm-1": 144, "symmetry": "A′", "area_percent_of_strongest": 8, "kinetic_energy_and_motion": "O 47%, N 37%"}, {"frequency_cm-1": 156, "symmetry": "A′", "area_percent_of_strongest": 62, "kinetic_energy_and_motion": "O 83%; turns NO₃ groups"}, {"frequency_cm-1": 157, "symmetry": "A″", "area_percent_of_strongest": 9, "kinetic_energy_and_motion": "O 62%, N 19%"}, {"frequency_cm-1": 169, "symmetry": "A′", "area_percent_of_strongest": 25, "kinetic_energy_and_motion": "O 50%, N 23%"}, {"frequency_cm-1": 170, "symmetry": "A″", "area_percent_of_strongest": 15, "kinetic_energy_and_motion": "O 80%"}, {"frequency_cm-1": 189, "symmetry": "A′", "area_percent_of_strongest": 35, "kinetic_energy_and_motion": "O 43%, N 41%"}, {"frequency_cm-1": 200, "symmetry": "A″", "area_percent_of_strongest": 4, "kinetic_energy_and_motion": "O 53%, N 24%, Ag 16%"}, {"frequency_cm-1": 206, "symmetry": "A′", "area_percent_of_strongest": 5, "kinetic_energy_and_motion": "O 53%, Ag 27%, N 17%"}, {"frequency_cm-1": 216, "symmetry": "A′", "area_percent_of_strongest": 11, "kinetic_energy_and_motion": "O 84%; turns NO₃ groups"}, {"frequency_cm-1": 219, "symmetry": "A″", "area_percent_of_strongest": 4, "kinetic_energy_and_motion": "O 54%, N 27%"}, {"frequency_cm-1": 240, "symmetry": "A′", "area_percent_of_strongest": 7, "kinetic_energy_and_motion": "O 50%, N 45%; bends C₂H₄O₂N₄ groups"}, {"frequency_cm-1": 248, "symmetry": "A″", "area_percent_of_strongest": 3, "kinetic_energy_and_motion": "O 58%, N 36%; bends C₂H₄O₂N₄ groups"}, {"frequency_cm-1": 269, "symmetry": "A′", "area_percent_of_strongest": 7, "kinetic_energy_and_motion": "N 62%, H 23%; bends C₂H₄O₂N₄ groups"}, {"frequency_cm-1": 272, "symmetry": "A″", "area_percent_of_strongest": 9, "kinetic_energy_and_motion": "N 70%, H 21%; bends C₂H₄O₂N₄ groups"}, {"frequency_cm-1": 279, "symmetry": "A″", "area_percent_of_strongest": 11, "kinetic_energy_and_motion": "O 90%"}, {"frequency_cm-1": 366, "symmetry": "A′", "area_percent_of_strongest": 2, "kinetic_energy_and_motion": "N 62%, O 22%; bends C₂H₄O₂N₄ groups"}, {"frequency_cm-1": 376, "symmetry": "A″", "area_percent_of_strongest": 2, "kinetic_energy_and_motion": "N 56%, O 33%; bends C₂H₄O₂N₄ groups"}, {"frequency_cm-1": 386, "symmetry": "A″", "area_percent_of_strongest": "<1", "kinetic_energy_and_motion": "N 53%, O 35%; bends C₂H₄O₂N₄ groups"}, {"frequency_cm-1": 390, "symmetry": "A′", "area_percent_of_strongest": 3, "kinetic_energy_and_motion": "O 47%, N 43%; bends C₂H₄O₂N₄ groups"}, {"frequency_cm-1": 419, "symmetry": "A′", "area_percent_of_strongest": 9, "kinetic_energy_and_motion": "N 48%, O 40%; bends C₂H₄O₂N₄ groups"}, {"frequency_cm-1": 420, "symmetry": "A″", "area_percent_of_strongest": 4, "kinetic_energy_and_motion": "N 49%, O 41%; bends C₂H₄O₂N₄ groups"}, {"frequency_cm-1": 564, "symmetry": "A″", "area_percent_of_strongest": 1, "kinetic_energy_and_motion": "H 72%; bends C₂H₄O₂N₄ groups"}, {"frequency_cm-1": 575, "symmetry": "A′", "area_percent_of_strongest": 1, "kinetic_energy_and_motion": "H 82%; bends C₂H₄O₂N₄ groups"}, {"frequency_cm-1": 588, "symmetry": "A″", "area_percent_of_strongest": 3, "kinetic_energy_and_motion": "H 61%, N 18%; bends C₂H₄O₂N₄ groups"}, {"frequency_cm-1": 588, "symmetry": "A′", "area_percent_of_strongest": 6, "kinetic_energy_and_motion": "H 32%, O 27%, N 23%; bends C₂H₄O₂N₄ groups"}, {"frequency_cm-1": 631, "symmetry": "A′", "area_percent_of_strongest": 11, "kinetic_energy_and_motion": "N 29%, H 26%, O 25%; bends C₂H₄O₂N₄ groups"}, {"frequency_cm-1": 636, "symmetry": "A″", "area_percent_of_strongest": 5, "kinetic_energy_and_motion": "O 31%, N 28%, H 23%; bends C₂H₄O₂N₄ groups"}, {"frequency_cm-1": 656, "symmetry": "A″", "area_percent_of_strongest": "<1", "kinetic_energy_and_motion": "N 46%, H 22%, C 16%; bends C₂H₄O₂N₄ groups"}, {"frequency_cm-1": 672, "symmetry": "A′", "area_percent_of_strongest": 18, "kinetic_energy_and_motion": "N 34%, H 28%, C 24%; bends C₂H₄O₂N₄ groups"}, {"frequency_cm-1": 702, "symmetry": "A′", "area_percent_of_strongest": 4, "kinetic_energy_and_motion": "O 33%, C 29%, H 22%; bends C₂H₄O₂N₄ groups"}, {"frequency_cm-1": 707, "symmetry": "A″", "area_percent_of_strongest": 2, "kinetic_energy_and_motion": "C 49%, H 22%, O 15%; bends C₂H₄O₂N₄ groups"}, {"frequency_cm-1": 716, "symmetry": "A″", "area_percent_of_strongest": "<1", "kinetic_energy_and_motion": "O 85%; bends NO₃ groups"}, {"frequency_cm-1": 724, "symmetry": "A′", "area_percent_of_strongest": 1, "kinetic_energy_and_motion": "O 68%; bends NO₃ groups"}, {"frequency_cm-1": 743, "symmetry": "A″", "area_percent_of_strongest": 3, "kinetic_energy_and_motion": "O 62%, C 25%; bends NO₃ groups"}, {"frequency_cm-1": 743, "symmetry": "A′", "area_percent_of_strongest": 3, "kinetic_energy_and_motion": "O 71%; bends NO₃ groups"}, {"frequency_cm-1": 747, "symmetry": "A″", "area_percent_of_strongest": 8, "kinetic_energy_and_motion": "C 48%, O 34%, N 17%; bends C₂H₄O₂N₄ groups"}, {"frequency_cm-1": 753, "symmetry": "A′", "area_percent_of_strongest": 16, "kinetic_energy_and_motion": "C 35%, O 30%, N 26%; bends C₂H₄O₂N₄ groups"}, {"frequency_cm-1": 761, "symmetry": "A′", "area_percent_of_strongest": 26, "kinetic_energy_and_motion": "C 37%, N 27%, H 19%; bends C₂H₄O₂N₄ groups"}, {"frequency_cm-1": 772, "symmetry": "A″", "area_percent_of_strongest": 7, "kinetic_energy_and_motion": "N 42%, H 22%, O 22%"}, {"frequency_cm-1": 793, "symmetry": "A″", "area_percent_of_strongest": 3, "kinetic_energy_and_motion": "N 44%, H 20%, O 19%; bends C₂H₄O₂N₄ groups"}, {"frequency_cm-1": 799, "symmetry": "A′", "area_percent_of_strongest": 16, "kinetic_energy_and_motion": "N 54%, O 18%, C 16%"}, {"frequency_cm-1": 800, "symmetry": "A′", "area_percent_of_strongest": 19, "kinetic_energy_and_motion": "N 67%, O 20%; bends NO₃ groups"}, {"frequency_cm-1": 806, "symmetry": "A″", "area_percent_of_strongest": 8, "kinetic_energy_and_motion": "N 54%, H 16%, O 15%"}, {"frequency_cm-1": 807, "symmetry": "A′", "area_percent_of_strongest": 9, "kinetic_energy_and_motion": "N 41%, H 27%, C 17%"}, {"frequency_cm-1": 810, "symmetry": "A″", "area_percent_of_strongest": 3, "kinetic_energy_and_motion": "N 61%, O 17%, H 15%; bends NO₃ groups"}, {"frequency_cm-1": 1047, "symmetry": "A′", "area_percent_of_strongest": 5, "kinetic_energy_and_motion": "H 59%, N 34%; bends C₂H₄O₂N₄ groups"}, {"frequency_cm-1": 1054, "symmetry": "A″", "area_percent_of_strongest": 1, "kinetic_energy_and_motion": "H 58%, N 31%; bends C₂H₄O₂N₄ groups"}, {"frequency_cm-1": 1071, "symmetry": "A″", "area_percent_of_strongest": "<1", "kinetic_energy_and_motion": "O 94%; stretches N–O symmetrically"}, {"frequency_cm-1": 1072, "symmetry": "A′", "area_percent_of_strongest": 96, "kinetic_energy_and_motion": "O 99%; stretches N–O symmetrically"}, {"frequency_cm-1": 1131, "symmetry": "A′", "area_percent_of_strongest": "<1", "kinetic_energy_and_motion": "N 73%, H 20%; stretches N–N"}, {"frequency_cm-1": 1136, "symmetry": "A″", "area_percent_of_strongest": "<1", "kinetic_energy_and_motion": "N 74%, H 21%; stretches N–N"}, {"frequency_cm-1": 1147, "symmetry": "A′", "area_percent_of_strongest": 3, "kinetic_energy_and_motion": "N 47%, H 32%"}, {"frequency_cm-1": 1153, "symmetry": "A″", "area_percent_of_strongest": "<1", "kinetic_energy_and_motion": "N 50%, H 29%"}, {"frequency_cm-1": 1240, "symmetry": "A′", "area_percent_of_strongest": 8, "kinetic_energy_and_motion": "N 48%, C 32%, H 16%; stretches C–N antisymmetrically"}, {"frequency_cm-1": 1244, "symmetry": "A″", "area_percent_of_strongest": 3, "kinetic_energy_and_motion": "N 43%, C 36%, H 18%; stretches C–N antisymmetrically"}, {"frequency_cm-1": 1274, "symmetry": "A″", "area_percent_of_strongest": "<1", "kinetic_energy_and_motion": "N 54%, C 28%; stretches C–N"}, {"frequency_cm-1": 1277, "symmetry": "A′", "area_percent_of_strongest": 9, "kinetic_energy_and_motion": "N 51%, C 29%; stretches C–N"}, {"frequency_cm-1": 1320, "symmetry": "A′", "area_percent_of_strongest": 5, "kinetic_energy_and_motion": "N 57%, H 20%, O 20%; stretches N–O antisymmetrically"}, {"frequency_cm-1": 1336, "symmetry": "A″", "area_percent_of_strongest": 4, "kinetic_energy_and_motion": "H 53%, N 34%; bends C₂H₄O₂N₄ groups"}, {"frequency_cm-1": 1364, "symmetry": "A″", "area_percent_of_strongest": 4, "kinetic_energy_and_motion": "H 77%, N 19%; bends C₂H₄O₂N₄ groups"}, {"frequency_cm-1": 1365, "symmetry": "A′", "area_percent_of_strongest": 14, "kinetic_energy_and_motion": "H 60%, N 29%; bends C₂H₄O₂N₄ groups"}, {"frequency_cm-1": 1369, "symmetry": "A″", "area_percent_of_strongest": "<1", "kinetic_energy_and_motion": "N 51%, H 26%, O 21%; stretches N–O antisymmetrically"}, {"frequency_cm-1": 1371, "symmetry": "A′", "area_percent_of_strongest": 1, "kinetic_energy_and_motion": "H 79%, N 18%; bends C₂H₄O₂N₄ groups"}, {"frequency_cm-1": 1421, "symmetry": "A″", "area_percent_of_strongest": 3, "kinetic_energy_and_motion": "N 60%, O 21%, H 17%; stretches N–O antisymmetrically"}, {"frequency_cm-1": 1427, "symmetry": "A′", "area_percent_of_strongest": 3, "kinetic_energy_and_motion": "N 61%, O 21%; stretches N–O antisymmetrically"}, {"frequency_cm-1": 1469, "symmetry": "A″", "area_percent_of_strongest": 2, "kinetic_energy_and_motion": "H 47%, N 36%"}, {"frequency_cm-1": 1470, "symmetry": "A′", "area_percent_of_strongest": 2, "kinetic_energy_and_motion": "H 47%, N 38%"}, {"frequency_cm-1": 1489, "symmetry": "A′", "area_percent_of_strongest": 2, "kinetic_energy_and_motion": "N 48%, C 37%; stretches C–N"}, {"frequency_cm-1": 1490, "symmetry": "A″", "area_percent_of_strongest": 2, "kinetic_energy_and_motion": "N 50%, C 31%, H 15%; stretches C–N"}, {"frequency_cm-1": 1626, "symmetry": "A′", "area_percent_of_strongest": 3, "kinetic_energy_and_motion": "H 79%; bends C₂H₄O₂N₄ groups"}, {"frequency_cm-1": 1630, "symmetry": "A″", "area_percent_of_strongest": 6, "kinetic_energy_and_motion": "H 80%; bends C₂H₄O₂N₄ groups"}, {"frequency_cm-1": 1708, "symmetry": "A′", "area_percent_of_strongest": "<1", "kinetic_energy_and_motion": "C 64%, O 23%; stretches C–O"}, {"frequency_cm-1": 1710, "symmetry": "A″", "area_percent_of_strongest": "<1", "kinetic_energy_and_motion": "C 61%, O 21%; stretches C–O"}, {"frequency_cm-1": 1776, "symmetry": "A″", "area_percent_of_strongest": 4, "kinetic_energy_and_motion": "C 71%, O 25%; stretches C–O"}, {"frequency_cm-1": 1783, "symmetry": "A′", "area_percent_of_strongest": 28, "kinetic_energy_and_motion": "C 68%, O 24%; stretches C–O"}, {"frequency_cm-1": 3342, "symmetry": "A″", "area_percent_of_strongest": 27, "kinetic_energy_and_motion": "H 93%; stretches N–H"}, {"frequency_cm-1": 3348, "symmetry": "A′", "area_percent_of_strongest": 41, "kinetic_energy_and_motion": "H 93%; stretches N–H"}, {"frequency_cm-1": 3368, "symmetry": "A′", "area_percent_of_strongest": 68, "kinetic_energy_and_motion": "H 96%; stretches N–H symmetrically"}, {"frequency_cm-1": 3369, "symmetry": "A″", "area_percent_of_strongest": 15, "kinetic_energy_and_motion": "H 96%; stretches N–H symmetrically"}, {"frequency_cm-1": 3410, "symmetry": "A′", "area_percent_of_strongest": 49, "kinetic_energy_and_motion": "H 93%; stretches N–H"}, {"frequency_cm-1": 3413, "symmetry": "A″", "area_percent_of_strongest": 2, "kinetic_energy_and_motion": "H 93%; stretches N–H"}, {"frequency_cm-1": 3455, "symmetry": "A″", "area_percent_of_strongest": 7, "kinetic_energy_and_motion": "H 91%; stretches N–H antisymmetrically"}, {"frequency_cm-1": 3455, "symmetry": "A′", "area_percent_of_strongest": 24, "kinetic_energy_and_motion": "H 91%; stretches N–H antisymmetrically"}], "optical_modes_by_where_symmetry_allows_them": {"Raman and infrared": "49A′ + 50A″"}, "mean_electronic_permittivity": 2.88}, "ground_state": {"method": "r²SCAN+rVV10", "program": "dft", "energy_above_hull_meV_per_atom": 408, "magnetic_order": "none"}, "notes_on_the_results": {"notes": ["Its lines under 50 cm⁻¹ aren't counted among the strongest, in the shares or in the efficiencies. They lie close to the laser's own line, and their areas go nearly as the inverse square of an unsure frequency. As calculated, and in percent of the strongest line above 50 cm⁻¹, those areas are 49 at 32, 42 at 37 and 64 at 49 cm⁻¹.", "The line at 1072 cm⁻¹ is 96% as strong as the strongest, so a small error could make them change places.", "In the vibration at 132 cm⁻¹, with the largest move of an atom taken as 0.1 Å, the first-order changes of length include +0.03 Å for Ag–N (2.31 Å long) and −0.04 to +0.01 Å for Ag–O (2.34 to 2.61 Å long, and changing most at 2.58).", "For the three strongest lines above 50 cm⁻¹, the sites with at least 15% of the kinetic energy are: O2 (25%) and O4 (18%) in the A′ line at 132 cm⁻¹; O3 (37%), O2 (32%) and O5 (29%) in the A′ line at 1072 cm⁻¹; H2 (69%) and H3 (26%) in the A′ line at 3368 cm⁻¹. An element's sites are numbered in the structure's order.", "Polar modes are given at their transverse frequencies, with only the Raman area that is scattered within about 15 cm⁻¹ of those. Their longitudinal and oblique waves scatter at other frequencies, up to 3460 cm⁻¹, and are left out of the lines, the total and the shares.", "The remaining notes are on the crystal's structure and ground state.", "Its volume ends 6% smaller than in the measured structure from which it began. The calculation leaves out thermal and zero-point expansion."]}, "run_times": {"this_property": ["r²SCAN+rVV10 finite-difference Γ-point phonons with their ground state (34 atoms, 30 k-points): 15 min on 16 vCPUs (Intel Xeon).", "r²SCAN DFPT permittivity and Born charges with their ground state (34 atoms, 30 k-points, further k-points of its own for the field's response): 42 s on 16 vCPUs (Intel Xeon).", "r²SCAN DFPT Raman tensors and χ⁽²⁾ with their ground state (34 atoms, 12 k-points, 36-point k-mesh for the density and further k-points of its own for the field's response): 68 s on 16 vCPUs (AMD EPYC).", "Together these used 4.6 vCPU-hours."]}}